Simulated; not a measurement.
{"formula": "Ra2PCl", "space_group": "R-3m", "property": "refractive index and optical absorption", "method": {"name": "r²SCAN+rVV10 by independent particles, moved to HSE06's gap, without excitons, local fields, phonons or spin–orbit coupling", "program": "dft", "known_error": "In our tests on 54 crystals with direct gaps over 1.2 eV, it missed the refractive index measured below the gap by 3% on average, while Abbe numbers were about a quarter too high, and absorption near the edge was often only half the measured."}, "notes": ["The onsets share the error of HSE06's gap. In our tests on 150 semiconductors to which it gave 1 to 4 eV, HSE06 missed the measured gap by 0.3 eV on average, and was up to about 1 eV too narrow in ionic ones.", "Coordinates of k are in the reciprocal axes of the conventional cell.", "The remaining notes are on the crystal's structure and ground state.", "Nearly all the compounds of Ra from which the hull is built are copies of like elements' compounds, so a missing competing phase is likelier than usual.", "The gap in r²SCAN+rVV10 is typically 20 to 30% too narrow, by our tests.", "With spin–orbit coupling a gap in r²SCAN+rVV10 is usually too narrow, so it needn't be nearer the real one than the gap without."], "caution": "Some of these results are doubtful; see the notes after them.", "values": {"refractive_index_at_long_wavelengths": 2.3, "electronic_permittivity": 5.28, "refractive_index_at_589_nm": 2.65, "refractive_index_at_589_nm_by_polarisation": {"across c": 2.68, "along c": 2.58}, "birefringence_at_long_wavelengths": 0.016, "birefringence_at_589_nm": 0.099, "abbe_number": null, "onset_of_direct_absorption_at_1_per_μm_eV": 1.9, "onset_above_band_gap_eV": 0.01, "onset_of_direct_absorption_at_10_per_μm_eV": 2.54, "direct_absorption_at_589_nm_per_μm": 4.9, "efficiency_of_an_ideal_solar_cell_0.5_μm_thick_by_direct_absorption_percent": 24.6}, "structure": {"cell": {"a": 4.79, "c": 22.999}, "sites": [["Ra", "6c", 0, 0, 0.2578], ["P", "3a", 0, 0, 0], ["Cl", "3b", 0, 0, 0.5]], "relaxed_in": "r²SCAN+rVV10", "starting_structure": "a guess, made by putting other elements into another crystal's structure, with its cell estimated from like compounds, by learned potentials and a fit to DFT's volumes"}, "ground_state": {"method": "r²SCAN+rVV10", "program": "dft", "energy_above_hull_meV_per_atom": 0, "magnetic_order": "none"}, "notes_on_the_results": {"notes": ["Every transition is moved up by 0.50 eV, which makes the least direct gap 1.89 eV, as in HSE06. That is also its band gap.", "The transition across r²SCAN+rVV10's least direct gap, at the zone-boundary point k = (0, 0.5, 1), is weak: its Kane energy 2|p|²/m is 0.55 eV, as a mean over polarisations (0.62 across c and 0.41 along c). That is summed over the 2 transitions within about 0.03 eV of the lowest. No transition at that point up to 3.0 eV higher has a mean Kane energy of 1 eV.", "The polarisations' onsets lie close together: their spread, from where one reaches 1 per μm to where all do, is 0.01 eV.", "Up to 9 eV, the mean ε₂, smoothed by 0.1 eV, has peaks of 3.7 at 3.0 eV, 4.8 at 4.2 eV and 5.6 at 6.3 eV.", "Light of 589 nm lies above the direct gap, so the index there is the real part of a complex one, which we haven't tested and which can change fast with the wavelength. The mean index doesn't rise from 656 nm to 486, where it is 2.68 and 2.67, so it has no Abbe number.", "Sunlight (AM1.5G) offers 17.2 mA/cm² above the band gap of 1.89 eV, of which a film 500 nm thick on a mirror, with no reflection at its front, absorbs 16.8. With only the radiative loss of a perfect absorber with that gap, a film's efficiency would be 24.6%.", "Spin–orbit coupling, which is left out, narrows the least direct gap by 0.14 eV, and may move the onsets by as much."]}, "run_times": {"this_property": ["HSE06 single point with band energies (4 atoms, 108 k-points, bands at 3 k-points): 33 s on 16 vCPUs (Intel Xeon).", "r²SCAN+rVV10 single point with independent-particle optics, 2 runs (4 atoms, 108 k-points): 19 s (1 k-point for the optics, 18 empty bands) and 4.3 min (37 empty bands, k·p interpolation between the k-points) on 4 vCPUs (Intel Xeon).", "Together these used 27 vCPU-minutes."]}}